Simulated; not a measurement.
{"formula": "Be2C", "space_group": "Fm-3m", "property": "the elastic constants, and the bulk, shear and Young's moduli", "method": {"name": "small strains, starting from the crystal as relaxed in LDA", "program": "our DFT code", "run_in": "LDA", "as_run": ["Our DFT code strained the relaxed crystal, in LDA."], "in_general": "The cell is strained slightly along each independent direction, its atoms are relaxed, and the elastic constants are read from the stresses, in the ground state's own method and magnetic order. The moduli are Hill's means for a dense polycrystal at 0 K. They say how a perfect crystal gives at first, and nothing of when it yields or breaks. Our DFT code, VASP or ABINIT gives the forces and stresses, and our own scripts fit the constants to them. Outside our DFT code they also relax the atoms, and they correct VASP's stress for its cutoff."}, "notes": ["Our DFT code strained the relaxed crystal, in LDA."], "values": {"bulk_modulus_in_GPa": 217, "shear_modulus_in_GPa": 250, "Young's_modulus_in_GPa": 542}, "structure": {"cell": {"a": 4.268}, "sites": [["Be", "8c", 0.25, 0.25, 0.25], ["C", "4a", 0, 0, 0]], "relaxed_in": "LDA", "starting_structure": "a measured one from the Crystallography Open Database"}, "notes_on_the_results": {"notes": ["Elastic constants in GPa (atoms relaxed under strains of about 1%): C₁₁ = 608, C₁₂ = 21.7, C₄₄ = 225.", "A polycrystal, by Hill's mean: bulk modulus 217 GPa, shear modulus 250 GPa, Young's modulus 542 GPa, Poisson's ratio 0.08."]}, "run_times": {"this_calculation": ["Our DFT code, LDA relaxation in a fixed cell for the elastic constants, 2 runs (3 atoms, 10×10×10 k-mesh, 3 steps): 1 to 3 s each on 4 vCPUs."]}}